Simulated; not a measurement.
{"formula": "V2As", "space_group": "Cmce", "property": "altermagnetism and spin splitting", "method": {"name": "r²SCAN", "program": "The DFT code and BoltzTraP2 26.3.1", "known_error": "Its classing of a given order agreed with a second analysis for all 137 antiferromagnets in our tests, and r²SCAN overstated the largest splitting by 40% in the one metal that we set against photoemission (Yang et al., arXiv:2405.12575)."}, "notes": ["In the calculated order, spins are opposed in all of the V2–V2 pairs at 2.61 Å and in all of the V1–V2 pairs at 2.72 Å. An element's sites are numbered as they come in the structure. The real crystal's pattern can be another.", "The remaining notes are on the crystal's structure and ground state.", "r²SCAN can give a metal moments that are too large, or that the real one lacks, and can choose the wrong order.", "r²SCAN's large moments on V made several metals' volumes over 5% too large in our tests."], "caution": "Some of these results are doubtful; see the notes after them.", "values": {"is_altermagnet": true, "largest_spin_moment_within_a_sphere_μB": 1.5, "wave_type": "d", "mean_splitting_in_the_top_1_eV_of_filled_states_eV": 0.061, "mean_splitting_in_the_bottom_1_eV_of_empty_states_eV": 0.063, "largest_splitting_in_those_filled_states_eV": 0.334, "largest_spin_polarisation_of_a_current_percent": null, "is_clearly_below_other_sorts_of_order": false, "best_other_order_less_best_altermagnet_meV_per_magnetic_atom": -0.8}, "structure": {"cell": {"a": 13.084, "b": 5.173, "c": 5.182}, "sites": [["V", "8d", 0.1689, 0, 0], ["V", "8f", 0, 0.2168, 0.2175], ["As", "8d", 0.36, 0, 0]], "relaxed_in": "r²SCAN", "starting_structure": "a calculated one from the Open Quantum Materials Database"}, "ground_state": {"method": "r²SCAN", "program": "dft", "energy_above_hull_meV_per_atom": 0, "magnetic_order": "antiferromagnetic"}, "notes_on_the_results": {"notes": ["It is an altermagnet, of d-wave type. No translation or inversion takes one spin's atoms to the other's, but a twofold rotation does. So the two spins' bands are split, with a sign that changes across two surfaces through Γ. Of the orders that were searched, the best that isn't an altermagnet lies within 4 meV per V of it, which is too close to rank. That compares the best order of each sort on the structure and k-points of the search's rougher runs, and so leaves out what each gains by relaxing. An order that alternates from cell to cell is no altermagnet. For each of the 5 distinct ways to double the cell, the one that is most like this order was also run, with no atom moved from this order's own relaxed structure. The lowest of those, which alternates across the (100) planes, lies within 4 meV per V of it, which is too close to rank. The energy that is given for the best other order counts the lowest of the doubled cells too.", "The splittings leave out spin–orbit coupling, and are between each band and the same band of the other spin at its k-point. A mean splitting is over a mesh of 1,009 k-points that is skewed to keep off the planes where symmetry allows no splitting. The largest splitting found in the top 1 eV of the filled states is 0.33 eV, between −0.78 and −0.45 eV from the Fermi level, at a point near k = (0.4, 0.33, 0.19). Bands are paired in order of energy, which understates a splitting where they cross. By BoltzTraP2, at 300 K and with one relaxation time for both spins, a current is polarised by 0% at most, which is less than the k-mesh resolves. Here k is in the reciprocal axes of the conventional cell.", "Its class and wave type belong to the distorted crystal, and can be others in space group I4/mmm, with which the relaxation began.", "The remaining notes are on the crystal's structure and ground state.", "The crystal's relaxation began in space group I4/mmm with 6 atoms in the primitive cell, and didn't keep that symmetry.", "Against the structure on which the magnetic orders were first compared, the lowest one's relaxation strains the crystal by up to 1.2% and shifts atoms by up to 0.24 Å."]}, "run_times": {"this_property": ["r²SCAN single point with band energies (12 atoms, 512 k-points, bands at 504 k-points, spin-polarised): 4.0 min on 16 vCPUs (Intel Xeon).", "BoltzTraP2, band interpolation and Boltzmann transport for one spin (12 atoms, 6 bands, 363 irreducible k-points): 4 s on 16 vCPUs (AMD EPYC).", "r²SCAN single point, 6 runs (spin-polarised): from 22 s (12 atoms, 288 k-points) to 2.5 min (24 atoms, 144 k-points) on 16 vCPUs, summing to 6.7 min.", "Together these used 2.9 vCPU-hours."]}}